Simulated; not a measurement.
{"formula": "La3AlS6", "space_group": "Cmc2_1", "property": "band gap", "method": {"name": "HSE06, without phonons or spin–orbit coupling, but for the values that name the coupling", "program": "dft", "known_error": "In our tests on 150 semiconductors to which it gave 1 to 4 eV, HSE06 missed the measured gap by 0.3 eV on average, and was up to about 1 eV too narrow in ionic ones."}, "notes": ["Coordinates of k are in the reciprocal axes of the conventional cell."], "values": {"band_gap_eV": 3.06, "gap_type": "direct", "valence_top_at": "zone-boundary point k = (0, 1, 0)", "conduction_bottom_at": "zone-boundary point k = (0, 1, 0)", "least_direct_gap_eV": 3.06, "band_gap_with_spin_orbit_eV": 3.05}, "structure": {"cell": {"a": 11.137, "b": 13.865, "c": 6.699}, "sites": [["La", "4a", 0, 0.1043, 0], ["La", "8b", 0.1857, 0.3983, 0.07], ["Al", "4a", 0, 0.3037, 0.6166], ["S", "4a", 0, 0.2841, 0.2827], ["S", "4a", 0, 0.4567, 0.744], ["S", "8b", 0.1596, 0.2391, 0.7747], ["S", "8b", 0.1606, 0.0219, 0.2862]], "relaxed_in": "r²SCAN+rVV10", "starting_structure": "a calculated one from the Open Quantum Materials Database"}, "ground_state": {"method": "r²SCAN+rVV10", "program": "dft", "energy_above_hull_meV_per_atom": 18, "band_gap_eV": 2.51, "magnetic_order": "none"}, "notes_on_the_results": {"notes": ["The gap with spin–orbit coupling is HSE06's, less the 0.01 eV that the coupling takes from the gap in r²SCAN on this structure."]}, "run_times": {"this_property": ["HSE06 single point (20 atoms, 16 k-points): 23 s on 16 vCPUs (AMD EPYC).", "r²SCAN single point (20 atoms, 16 k-points): 13 s on 4 vCPUs (AMD EPYC).", "r²SCAN single point (20 atoms, 90 k-points): 18 s on 16 vCPUs (AMD EPYC).", "r²SCAN single point with band energies, 2 runs (20 atoms, 16 k-points): 15 s (bands at 26 k-points) and 20 s (bands at 47 k-points) on 16 vCPUs (AMD EPYC).", "r²SCAN+SOC single point with band energies (20 atoms, 16 k-points, with a search for the band edges over many further k-points): 2.1 min on 16 vCPUs (AMD EPYC).", "Together these used 55 vCPU-minutes.", "Of these, the runs added for a study of the band edges with spin–orbit coupling (methods run: r²SCAN, r²SCAN+SOC) used 49 vCPU-minutes.", "A calculation may also rest on runs that weren't added for it."]}}